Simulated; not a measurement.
{"formula": "C18H34CoN4O14", "space_group": "P-1", "property": "magnetic ordering temperature, exchange couplings and magnons", "method": {"name": "r²SCAN+rVV10 fit to collinear orders' energies, with a classical Monte Carlo", "program": "The DFT code and UppASD 6.0.2", "known_error": "On insulators in our tests, it came within a quarter of the measured ordering temperature for 8 of 17, and was mostly too high."}, "notes": ["These values belong to the calculated collinear order, which may well not be the real one, and another order would have others.", "The couplings are from the energies of collinear orders, with the relaxed crystal held. 14 runs were made, in cells of up to 142 atoms. The k-meshes have 12 points.", "The model leaves out anisotropy, which can hold a collinear order against a small gain.", "The Curie–Weiss temperature is much rougher than an ordering temperature, and can have the wrong sign where couplings compete.", "A coupling's neighbours are the number of such pairs that an atom of its first site has, on average.", "With the same couplings, quantum spins S would have mean-field and Curie–Weiss temperatures (S + 1)/S times as large as these classical ones.", "The remaining notes are on the crystal's structure and ground state.", "Without a U, the gap in r²SCAN+rVV10 of a compound with moments on an open d shell can be several times too narrow.", "r²SCAN+rVV10 can choose the wrong magnetic order, or give one to a crystal that really has none."], "caution": "Some of these results are doubtful; see the notes after them.", "values": {"curie_temperature_K": null, "mean_field_temperature_K": null, "curie_weiss_temperature_K": -0.3, "model_keeps_the_order": false, "magnon_bandwidth_meV": null, "mean_spins_with_what_they_induce_μB": {"Co": 3.0}, "chief_couplings": [{"pair": "Co–Co", "distance_Å": 7.28, "neighbours": 2, "J_meV": -0.03}, {"pair": "Co–Co", "distance_Å": 9.03, "neighbours": 2, "J_meV": -0.01}, {"pair": "Co–Co", "distance_Å": 9.1, "neighbours": 2, "J_meV": 0.0}, {"pair": "Co–Co", "distance_Å": 10.28, "neighbours": 2, "J_meV": 0.0}]}, "structure": {"cell": {"a": 7.285, "b": 9.028, "c": 10.28, "alpha": 92.8, "beta": 94.49, "gamma": 113.15}, "sites": [["N", "2i", 0.1807, 0.9609, 0.369], ["N", "2i", 0.2547, 0.1906, 0.5086], ["H", "2i", 0.0794, 0.6712, 0.9409], ["H", "2i", 0.11, 0.7572, 0.2439], ["H", "2i", 0.1365, 0.5043, 0.1159], ["H", "2i", 0.1423, 0.0199, 0.2945], ["H", "2i", 0.1861, 0.5995, 0.419], ["H", "2i", 0.1787, 0.5975, 0.687], ["H", "2i", 0.2313, 0.2511, 0.431], ["H", "2i", 0.3188, 0.9067, 0.0461], ["H", "2i", 0.3213, 0.2542, 0.5969], ["H", "2i", 0.3271, 0.0182, 0.6907], ["H", "2i", 0.3508, 0.7823, 0.7717], ["H", "2i", 0.3897, 0.0913, 0.0179], ["H", "2i", 0.3657, 0.6555, 0.9875], ["H", "2i", 0.3942, 0.4069, 0.7957], ["H", "2i", 0.4314, 0.6741, 0.6571], ["H", "2i", 0.4109, 0.5445, 0.2773], ["H", "2i", 0.4632, 0.7311, 0.128], ["Co", "1a", 0, 0, 0], ["C", "2i", 0.0831, 0.3762, 0.0846], ["C", "2i", 0.1205, 0.2857, 0.1973], ["C", "2i", 0.1609, 0.8063, 0.3444], ["C", "2i", 0.1725, 0.3511, 0.9607], ["C", "2i", 0.2014, 0.7226, 0.4413], ["C", "2i", 0.2406, 0.0399, 0.4907], ["C", "2i", 0.2639, 0.7991, 0.5703], ["C", "2i", 0.2826, 0.9558, 0.5934], ["C", "2i", 0.3085, 0.7094, 0.678], ["O", "2i", 0.0553, 0.1331, 0.1814], ["O", "2i", 0.1324, 0.2091, 0.9139], ["O", "2i", 0.2124, 0.3672, 0.3023], ["O", "2i", 0.2782, 0.4743, 0.9067], ["O", "2i", 0.2834, 1.0007, 0.0531], ["O", "2i", 0.4161, 0.7593, 0.0436], ["O", "2i", 0.4724, 0.3618, 0.7439]], "relaxed_in": "r²SCAN+rVV10", "starting_structure": "a measured one from the Crystallography Open Database"}, "ground_state": {"method": "r²SCAN+rVV10", "program": "dft", "energy_above_hull_meV_per_atom": 94, "magnetic_order": "ferromagnetic", "kind_of_order_is_decided_in_this_method": false}, "notes_on_the_results": {"notes": ["They are fitted to E = −Σ J e·e over pairs of unit vectors, so a positive J favours parallel spins. There are 4 couplings, out to 10.3 Å, which take in those of longer bonds. The fit misses the energies by 0.00 meV per spin, where those energies span 0.08 meV per spin. One of the orders lies 0.08 meV per spin below the calculated order.", "All of one atom's couplings add up to: Co −0.08 meV.", "Cooled in UppASD, the model ends in another collinear order, 0.08 meV per spin below this order. In that state the Co–Co pairs at 7.28 Å that are parallel in this order have a mean cosine of −1.00, and the Co–Co pairs at 9.03 Å that are parallel in this order have a mean cosine of −1.00.", "In a classical Monte Carlo (UppASD) the cooled state orders at 0.12 K, against 0.29 K in mean field. Since that state isn't the collinear order that was calculated, neither of its temperatures is given as a value. In one direction its order has next to no stiffness, since its layers or chains are hardly coupled or since couplings cancel, and a lone layer or chain of such spins never quite orders. So the Monte Carlo's figure is only an estimate: the temperature at which the order spreads across the finite sample that was simulated, or across one of its layers. Whether and where the real crystal orders would depend on its anisotropy and on quantum fluctuations, which are left out.", "The remaining notes are on the crystal's structure and ground state.", "Its volume ends 6% smaller than in the measured structure from which it began. The calculation leaves out thermal and zero-point expansion.", "The magnetic order is undecided, since the lowest states are too close to rank with confidence. The spins lie 7.3 Å or more apart and hardly couple, so they would be paramagnetic at all but the lowest temperatures."]}, "run_times": {"this_property": ["r²SCAN+rVV10 single point, 14 runs (142 atoms, 12 k-points, spin-polarised): 27 to 94 s each on 16 vCPUs, summing to 14 min.", "UppASD, classical Heisenberg Monte Carlo temperature scan with the model's ground state (1 spin and 4 couplings per cell, supercells of some thousands of spins): 33 s on 16 vCPUs (AMD EPYC).", "Together these used 3.8 vCPU-hours."]}}